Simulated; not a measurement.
{"formula": "MnNiSb", "space_group": "F-43m", "property": "relaxed structure and ground state", "method": {"name": "r²SCAN+D3", "program": "dft", "in_general": "The crystal is relaxed with density functional theory in a plane-wave PAW code, using r²SCAN+D3, with spin. That is r²SCAN, a meta-GGA functional, with the D3(BJ) correction for dispersion forces. DFT starts from a learned potential's guess (PET-MAD or PET-OMat) where that lies near the starting structure, and from the starting structure too where the guess goes far. A few collinear magnetic orders are tried wherever a moment survives, and the relaxation keeps the starting symmetry unless such an order lowers it. All this is at 0 K, for perfectly ordered crystals, without zero-point energy, spin–orbit coupling or a Hubbard U. D3 adds an attraction between pairs of atoms, whose strength goes by their elements and their numbers of neighbours. It is used with Becke–Johnson damping and without its three-body term. D4 has one, but its pair terms differ too, since they depend on charges and have other fitted numbers. In the binding between layers, chains or molecules, that difference outweighed the triples in about half of 38 crystals that we compared. For some elements the pairs' strength can change abruptly with the number of neighbours, which put steps of up to 75 meV per atom in the energies of their measured crystals as we scaled the cells. Such steps turned up with Cr, Mn, Fe, Co, Ni, Ge, Mo, Tc, Ru, Pd, In, Sn, W, Re, Tl and Pb, though seldom with some of them.", "caveats": ["In our tests, without D3, r²SCAN made most magnetic metals' net moments too large, a few by over half. A weak moment can be several times too large, and even a large one may not be real."]}, "notes": ["In our tests, without D3, r²SCAN made most magnetic metals' net moments too large, a few by over half. A weak moment can be several times too large, and even a large one may not be real.", "The dispersion term of r²SCAN+D3 can change abruptly with an atom's number of neighbours. As we scaled measured crystals' cells, this put steps of up to 75 meV per atom in the energies of some with Mn, and of up to 15 meV per atom in the energies of some with Ni. We didn't check this crystal or its elements' references for such a step. One could make its cell and energy wrong."], "structure": {"cell": {"a": 5.858}, "sites": [["Mn", "4a", 0, 0, 0], ["Ni", "4c", 0.25, 0.25, 0.25], ["Sb", "4b", 0.5, 0.5, 0.5]], "relaxed_in": "r²SCAN+D3", "starting_structure": "a measured one from the Crystallography Open Database", "before_relaxation": {"space_group": "F-43m", "cell": {"a": 5.927}, "sites": [["Mn", "4a", 0, 0, 0], ["Ni", "4c", 0.25, 0.25, 0.25], ["Sb", "4b", 0.5, 0.5, 0.5]]}}, "values": {"volume_Å3_per_atom": 16.75, "density_g_per_cm3": 7.78, "formation_energy_eV_per_atom": -0.39, "band_gap_eV": 0.0, "magnetic_order": "ferromagnetic", "net_spin_moment_μB_per_formula_unit": 4.04, "largest_atomic_spin_moment_μB": 3.85}, "measured": ["Measured at an unlisted temperature: a = 5.927 Å (Otto et al., Journal of Physics: Condensed Matter 1, 2341, 1989; COD 1538915). The relaxed volume is 3.5% smaller."], "notes_on_the_results": {"notes": ["Relaxed MnNiSb: space group F-43m, 3 atoms in the primitive cell, 16.75 Å³ per atom, 7.78 g/cm³", "Neighbours: Mn has 4 Ni at 2.54 Å and 6 Sb at 2.93 Å. Ni has 4 Mn at 2.54 Å and 4 Sb at 2.54 Å. Sb has 4 Ni at 2.54 Å and 6 Mn at 2.93 Å.", "Formation energy: −0.390 eV per atom, from antiferromagnetic δ-Mn (space group Im-3m, not its usual form), ferromagnetic fcc Ni (space group Fm-3m) and rhombohedral Sb (space group R-3m).", "Magnetism: ferromagnetic, with a net moment of 4.04 μB per formula unit (μ₀M = 0.938 T). The moments within atomic spheres, whose radii are about 0.4 of each atom's shortest bond and so grow with it, are Mn 3.85, Ni 0.19, Sb −0.06 μB.", "This is the lowest state found from five collinear starts. On the structure relaxed from parallel spins, rougher runs with fewer k-points give the states these energies in meV per Mn, by the share of Mn–Mn pairs that are opposed: parallel, 0; 1/4 at 4.14 Å and half at 5.86 Å, +87; 2/3 at 4.14 Å and none at 5.86 Å, +171; 2/3 at 4.14 Å and 1/3 at 5.86 Å, +198. With each relaxed and with the full k-points, the best other state of short period lies 171 meV per Mn higher. An order that turns over less often, as with two layers up and two down, or unevenly, as with one spin in four, lies closer to parallel spins, at +87 meV per Mn in the rougher runs, but isn't counted as the best other state. The list leaves out further states, from +209 up.", "Band gap (r²SCAN+D3): none, so it is a metal. The density of states at the Fermi level, averaged over about 0.1 eV, is 0.28 per eV per atom. Its spin polarisation is 59%, in favour of the majority spin. It isn't a half-metal: the minority spin has a gap of 0.56 eV, but the Fermi level lies 0.17 eV below it."]}, "run_times": {"this_calculation": ["r²SCAN+D3 single point, 9 runs (spin-polarised): from 5 s (3 atoms, 6×6×6 k-mesh) to 57 s (6 atoms, 864 k-points) on 4 vCPUs (AMD EPYC), summing to 2.9 min.", "r²SCAN+D3 relaxation (3 atoms, 9×9×9 k-mesh, spin-polarised, 3 steps): 18 s on 4 vCPUs (AMD EPYC).", "r²SCAN+D3 relaxation, 2 runs (spin-polarised): 17 s (3 atoms, 16×16×16 k-mesh, 3 steps) and 30 s (6 atoms, 392 k-points, 4 steps) on 16 vCPUs (AMD EPYC).", "r²SCAN+D3 single point with band energies, 3 runs (3 atoms, 16×16×16 k-mesh, spin-polarised): from 27 s (bands at 22 k-points) to 35 s (bands at 145 k-points) on 4 vCPUs (AMD EPYC), summing to 89 s.", "s-dftd3, D3 dispersion energies at several volumes (3 atoms): 2 s on 4 vCPUs (Intel Xeon).", "Together these used 31 vCPU-minutes."]}}